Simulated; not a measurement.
{"material": "amorphous SiO₂/largely crystalline HfO₂ with an oxide layer of 50% Mo and 50% P", "family": "dipole layers between amorphous silica and largely crystalline hafnia", "design": {"dopant": "Mo", "codopant": "P", "share": 50}, "added_cations_1e14_per_cm2": {"Mo": 3.63, "P": 3.63}, "method": "Learned potentials made this structure. NEP89 quenched the two films, and PET-MAD relaxed them, and then, with every mass set to 25 u, melted the middle of the stack at 5000 K, held it at 3200 K for 4.5 ps, cooled it to 1400 K in 9 ps and then to 100 K, and relaxed it. r²SCAN at 500 eV (PAW, Γ point, dipole correction) then relaxed it for up to 12 steps, towards 0.12 eV/Å. Atoms tagged 0 stayed where the potentials put them, and those tagged 2 moved as one body. The undoped stacks' and crystalline oxides' values were calculated beforehand in the DFT code, with the same PAW files. A threshold shift is the vacuum step of a blank, which is the same stack with a layer of HfO₂, less this stack's. In trials with P alone, no chain of bonds joined the silica to the hafnia in 3 of 16 cells. The shift of such a cell is that of two separate faces with the oxide between them, and not of a bonded gate stack.", "check_against_measurements": "This method missed its check: for six elements, differences between mean shifts were 0.32 V off, where 0.25 was allowed and predicting no change gives 0.44. That supports a large change's direction, and not its size. The other quantities are unchecked. No measured shift was compared for Mo. No measured shift was compared for P.", "limits": "There is no silicon channel, gate metal or fixed charge, and the layer was put at the interface by hand. The potentials have no explicit long-range electrostatics. PET-MAD's energies favour large dipoles more than r²SCAN's do, so it probably exaggerates differences between layers. The slab's free faces can set its gap. The melt's height is fixed by an assumed volume for each oxide, which the added thickness mostly repeats.", "note": "This is one small glass. Its step scatters from glass to glass by 0.6 to 1.2 V, depending on the layer, so only the mean of many is a prediction. A state's shares are as the DFT code divides it among the atoms, and another division would give other shares.", "zero_of_the_shifts": "The blank only adds HfO₂ to HfO₂, which should shift nothing, yet its vacuum step lies 0.26 ± 0.05 V from that of the stack with no layer, for an unknown cause. So the zero of these shifts is unsure by about that much, and those from the blank were mostly more negative than the measured ones.", "threshold_shift_of_all_cells_V": {"mean": -0.335, "standard_error": 0.084, "cells": 124, "mean_from_the_stack_with_no_layer": -0.061}, "r2SCAN": {"vacuum_step_hafnia_less_silica_eV": -1.263, "slab_gap_eV": 2.519, "highest_filled_state_shares": {"O": 0.94, "Si": 0.0, "Hf": 0.06, "P": 0.0, "Mo": 0.0}, "lowest_empty_state_shares": {"O": 0.38, "Si": 0.02, "Hf": 0.02, "P": 0.0, "Mo": 0.57}, "threshold_shift_V": -0.308, "largest_force_left_eV_per_angstrom": 0.084, "dopants": {"Mo": {"effective_coordination_number": 4.17, "oxygen_bond_angstrom": 1.802, "share_of_its_oxygens_on_Si": 0.11, "share_of_its_oxygens_on_Hf": 0.63}, "P": {"effective_coordination_number": 3.98, "oxygen_bond_angstrom": 1.539, "share_of_its_oxygens_on_Si": 0.31, "share_of_its_oxygens_on_Hf": 0.5}}, "Si_O_Si_bridges": 44, "oxygens_on_one_Si": 9, "O_O_bonds": 0}, "structure_from_the_learned_potentials": {"cell_angstrom": [10.5, 10.5, 31.0], "elements": "O Si Si O O Si Si O O Si O O O O O O Si Si O O O O O Si O O O O O Si O O Si Si Si O O O O O Si O Si O O Si O Si O O O O O O Si Si Si O Si O Si O O O O O Si Si Si O O O O O O O Hf O O Hf Hf O Hf O Hf O O Hf O O O Hf O O Hf O Hf O O Hf O O O O Hf O O O Hf Hf O O O Hf O Hf O Hf O O O Hf O Hf O Hf O O O Hf O O Hf O O Hf O Hf O O O Hf O O O O O O O P Mo Mo O O Mo O O O O Mo P O O O O P O O P O O O O O", "tags": "011101101001001000001100111100000101100011010011010001100011010011011000122121121211212112122221111211222212211222212111211221121211122122112122111111111111111111111111111111", "positions_angstrom": [[3.617, 1.126, 7.578], [7.867, 8.769, 13.842], [6.921, 1.296, 13.965], [1.242, 3.93, 15.786], [2.63, 7.328, 5.752], [7.144, 6.625, 11.973], [1.481, 1.054, 10.938], [6.095, 4.151, 5.989], [7.402, 8.177, 12.402], [1.507, 3.139, 6.374], [9.418, 0.23, 6.205], [1.909, 8.348, 10.087], [2.141, 4.634, 6.135], [0.182, 6.115, 6.197], [8.232, 0.962, 10.405], [10.441, 2.784, 6.042], [6.279, 2.517, 6.179], [1.749, 6.162, 6.528], [7.219, 9.412, 7.057], [8.988, 1.961, 8.128], [2.699, 0.442, 12.026], [7.264, 10.243, 14.071], [2.459, 2.173, 5.478], [8.832, 9.543, 7.158], [9.164, 3.784, 16.891], [4.349, 8.806, 11.249], [0.494, 10.159, 11.347], [2.068, 8.475, 12.606], [9.32, 8.074, 6.762], [2.61, 7.685, 8.847], [4.846, 8.746, 6.518], [6.202, 2.205, 7.778], [6.778, 5.261, 6.979], [7.806, 6.11, 14.796], [9.443, 6.507, 7.133], [0.376, 1.33, 9.702], [7.273, 2.005, 12.598], [1.699, 2.822, 7.969], [9.465, 6.393, 8.765], [7.808, 2.2, 5.727], [0.98, 8.634, 11.369], [5.755, 6.606, 11.145], [3.26, 8.761, 6.295], [0.186, 4.893, 10.691], [5.09, 1.649, 5.462], [9.194, 1.832, 6.504], [2.765, 1.627, 10.028], [3.339, 9.514, 12.376], [9.324, 9.931, 8.657], [7.195, 5.715, 13.322], [3.969, 6.852, 9.161], [2.619, 8.9, 7.773], [6.53, 4.688, 8.479], [9.471, 8.837, 13.916], [7.635, 2.282, 11.074], [3.077, 2.262, 8.605], [6.088, 8.315, 7.424], [6.265, 6.781, 6.934], [9.717, 6.246, 10.354], [0.892, 2.569, 11.712], [3.602, 1.123, 5.947], [6.356, 2.906, 10.319], [8.343, 5.433, 6.634], [1.749, 6.509, 8.135], [6.356, 7.865, 19.951], [9.433, 6.121, 14.899], [5.746, 3.326, 8.856], [9.415, 0.906, 9.28], [5.007, 7.688, 10.198], [5.972, 8.356, 9.057], [3.092, 10.142, 5.445], [4.138, 3.494, 8.705], [4.093, 1.109, 19.151], [0.25, 7.9, 23.532], [0.298, 9.651, 25.487], [9.411, 2.686, 21.769], [1.664, 9.65, 24.012], [8.874, 6.365, 18.578], [3.356, 7.466, 19.834], [6.913, 2.643, 24.03], [7.792, 6.366, 20.332], [5.502, 0.898, 23.542], [5.818, 1.022, 17.928], [0.27, 1.772, 17.021], [9.505, 4.394, 25.122], [10.057, 8.007, 17.164], [8.357, 9.647, 25.552], [8.066, 2.544, 20.279], [3.008, 1.238, 14.952], [8.024, 4.393, 23.744], [1.635, 0.878, 19.804], [6.913, 6.144, 24.03], [3.1, 9.648, 25.546], [8.359, 6.147, 25.552], [1.664, 2.649, 24.009], [4.032, 9.729, 21.462], [5.051, 8.06, 21.487], [9.457, 5.908, 21.394], [1.55, 4.802, 19.777], [6.916, 9.645, 24.026], [9.061, 0.604, 20.309], [0.914, 9.604, 21.818], [5.543, 2.643, 25.502], [5.497, 4.392, 23.544], [1.663, 6.15, 24.012], [2.779, 7.9, 23.728], [6.574, 9.656, 21.854], [8.028, 7.895, 23.738], [9.503, 7.896, 25.122], [5.464, 4.291, 21.442], [4.084, 6.049, 21.872], [5.499, 7.888, 23.543], [8.358, 2.643, 25.555], [9.505, 0.896, 25.121], [5.544, 6.141, 25.503], [0.12, 7.782, 21.392], [0.248, 4.398, 23.53], [0.306, 1.018, 21.366], [2.393, 4.455, 13.395], [4.196, 2.751, 21.513], [0.3, 2.649, 25.488], [0.581, 3.729, 17.938], [1.427, 2.668, 21.898], [4.246, 4.397, 25.124], [5.542, 9.645, 25.493], [0.207, 4.25, 21.366], [1.501, 6.171, 21.832], [2.781, 0.897, 23.726], [7.087, 4.418, 20.059], [4.246, 7.896, 25.124], [0.55, 7.452, 19.398], [7.376, 7.692, 14.992], [7.546, 9.702, 20.013], [2.777, 4.402, 23.728], [0.299, 6.147, 25.488], [5.006, 0.982, 21.485], [0.252, 0.903, 23.53], [4.248, 0.896, 25.122], [0.421, 1.537, 14.377], [6.6, 6.163, 21.956], [8.03, 0.895, 23.735], [0.058, 7.901, 15.24], [3.101, 2.648, 25.539], [3.1, 6.15, 25.543], [6.429, 1.078, 20.001], [7.751, 2.133, 15.114], [4.142, 9.752, 13.845], [0.983, 9.676, 15.598], [6.975, 9.976, 18.118], [2.596, 1.289, 18.685], [2.985, 5.86, 20.375], [1.202, 0.939, 15.754], [6.728, 2.658, 21.917], [4.268, 4.825, 19.717], [7.496, 3.306, 16.509], [8.951, 3.286, 11.156], [8.268, 6.02, 10.993], [4.97, 0.096, 16.145], [2.459, 0.45, 17.434], [1.08, 4.88, 14.331], [4.322, 0.479, 14.833], [5.735, 2.783, 16.749], [10.354, 7.469, 11.221], [5.302, 1.462, 14.104], [1.497, 6.608, 14.705], [10.262, 6.888, 18.204], [8.828, 8.276, 20.692], [7.111, 5.029, 15.825], [10.36, 3.682, 11.637], [10.205, 4.266, 13.063], [9.874, 3.487, 19.51], [0.572, 5.772, 17.535], [2.35, 2.776, 18.345], [7.593, 2.291, 18.127]]}, "structure_after_r2SCAN": {"cell_angstrom": [10.5, 10.5, 31.0], "elements": "O Si Si O O Si Si O O Si O O O O O O Si Si O O O O O Si O O O O O Si O O Si Si Si O O O O O Si O Si O O Si O Si O O O O O O Si Si Si O Si O Si O O O O O Si Si Si O O O O O O O Hf O O Hf Hf O Hf O Hf O O Hf O O O Hf O O Hf O Hf O O Hf O O O O Hf O O O Hf Hf O O O Hf O Hf O Hf O O O Hf O Hf O Hf O O O Hf O O Hf O O Hf O Hf O O O Hf O O O O O O O P Mo Mo O O Mo O O O O Mo P O O O O P O O P O O O O O", "tags": "011101101001001000001100111100000101100011010011010001100011010011011000122121121211212112122221111211222212211222212111211221121211122122112122111111111111111111111111111111", "positions_angstrom": [[3.617, 1.126, 7.578], [7.551, 8.561, 13.891], [6.627, 1.1, 13.932], [1.073, 3.681, 15.873], [2.63, 7.328, 5.752], [7.061, 6.446, 11.936], [1.466, 0.985, 10.93], [6.095, 4.151, 5.989], [7.297, 7.989, 12.391], [1.507, 3.139, 6.374], [9.418, 0.23, 6.205], [1.863, 8.336, 10.06], [2.141, 4.634, 6.135], [0.182, 6.115, 6.197], [8.196, 0.945, 10.384], [10.441, 2.784, 6.042], [6.279, 2.517, 6.179], [1.749, 6.162, 6.528], [7.219, 9.412, 7.057], [8.988, 1.961, 8.128], [2.675, 0.317, 11.971], [6.936, 10.041, 14.042], [2.459, 2.173, 5.478], [8.832, 9.543, 7.158], [8.782, 3.537, 16.893], [4.34, 8.706, 11.264], [0.441, 10.092, 11.331], [1.998, 8.349, 12.561], [9.32, 8.074, 6.762], [2.61, 7.685, 8.847], [4.846, 8.746, 6.518], [6.202, 2.205, 7.778], [6.778, 5.261, 6.979], [7.412, 5.914, 14.79], [9.443, 6.507, 7.133], [0.342, 1.32, 9.728], [6.98, 1.766, 12.544], [1.699, 2.822, 7.969], [9.465, 6.393, 8.765], [7.808, 2.2, 5.727], [0.918, 8.56, 11.337], [5.722, 6.472, 11.038], [3.26, 8.761, 6.295], [0.077, 4.727, 10.641], [5.09, 1.649, 5.462], [9.194, 1.832, 6.504], [2.74, 1.603, 10.018], [3.271, 9.376, 12.35], [9.324, 9.931, 8.657], [6.999, 5.494, 13.251], [3.969, 6.852, 9.161], [2.619, 8.9, 7.773], [6.53, 4.688, 8.479], [9.135, 8.624, 14.133], [7.554, 2.198, 11.125], [3.077, 2.262, 8.605], [6.088, 8.315, 7.424], [6.265, 6.781, 6.934], [9.675, 6.144, 10.344], [0.891, 2.486, 11.763], [3.602, 1.123, 5.947], [6.363, 2.92, 10.318], [8.343, 5.433, 6.634], [1.749, 6.509, 8.135], [5.933, 7.597, 19.952], [9.008, 5.982, 15.02], [5.746, 3.326, 8.856], [9.39, 0.9, 9.282], [5.016, 7.643, 10.181], [5.972, 8.356, 9.057], [3.092, 10.142, 5.445], [4.138, 3.494, 8.705], [3.705, 0.881, 19.193], [-0.23, 7.623, 23.539], [-0.182, 9.374, 25.494], [8.967, 2.423, 21.765], [1.184, 9.373, 24.019], [8.458, 6.108, 18.596], [2.956, 7.199, 19.833], [6.433, 2.366, 24.037], [7.353, 6.091, 20.349], [5.022, 0.621, 23.549], [5.462, 0.783, 17.953], [-0.075, 1.513, 17.008], [9.025, 4.117, 25.129], [9.662, 7.812, 17.246], [7.877, 9.37, 25.559], [7.638, 2.273, 20.275], [2.713, 0.961, 14.948], [7.544, 4.116, 23.751], [1.235, 0.58, 19.798], [6.433, 5.867, 24.037], [2.62, 9.371, 25.553], [7.879, 5.87, 25.559], [1.184, 2.372, 24.016], [3.599, 9.452, 21.468], [4.61, 7.779, 21.478], [9.011, 5.634, 21.407], [1.114, 4.557, 19.775], [6.436, 9.368, 24.033], [8.64, 0.327, 20.316], [0.466, 9.331, 21.83], [5.063, 2.366, 25.51], [5.018, 4.116, 23.551], [1.183, 5.873, 24.019], [2.299, 7.623, 23.735], [6.125, 9.384, 21.858], [7.548, 7.618, 23.746], [9.023, 7.619, 25.129], [5.007, 4.008, 21.448], [3.607, 5.767, 21.907], [5.019, 7.612, 23.55], [7.878, 2.366, 25.562], [9.025, 0.62, 25.128], [5.064, 5.865, 25.51], [-0.32, 7.502, 21.414], [-0.232, 4.122, 23.538], [-0.123, 0.74, 21.358], [2.689, 4.223, 13.728], [3.749, 2.474, 21.542], [-0.18, 2.372, 25.495], [0.173, 3.482, 17.945], [0.977, 2.394, 21.896], [3.766, 4.12, 25.131], [5.063, 9.369, 25.5], [-0.227, 3.982, 21.368], [1.053, 5.896, 21.845], [2.302, 0.62, 23.733], [6.658, 4.147, 20.069], [3.766, 7.619, 25.131], [0.137, 7.158, 19.438], [6.88, 7.471, 14.927], [7.127, 9.428, 20.029], [2.298, 4.125, 23.735], [-0.181, 5.87, 25.496], [4.576, 0.709, 21.485], [-0.228, 0.626, 23.537], [3.768, 0.619, 25.13], [0.178, 1.302, 14.369], [6.127, 5.9, 21.949], [7.55, 0.619, 23.742], [-0.273, 7.581, 15.356], [2.621, 2.372, 25.546], [2.621, 5.873, 25.55], [6.027, 0.804, 20.015], [7.449, 1.936, 15.078], [3.982, 9.555, 13.854], [0.666, 9.414, 15.633], [6.588, 9.725, 18.132], [2.213, 1.049, 18.718], [2.56, 5.599, 20.384], [0.897, 0.667, 15.77], [6.27, 2.381, 21.917], [3.843, 4.559, 19.726], [7.111, 3.088, 16.478], [8.886, 3.148, 11.459], [8.243, 5.88, 11.0], [4.691, -0.113, 16.153], [2.148, 0.246, 17.431], [1.218, 4.621, 14.408], [4.063, 0.282, 14.841], [5.379, 2.553, 16.736], [10.332, 7.353, 11.209], [5.013, 1.301, 14.121], [1.278, 6.381, 14.755], [9.841, 6.642, 18.232], [8.401, 8.002, 20.71], [6.702, 4.792, 15.763], [10.341, 3.582, 11.687], [10.368, 4.273, 13.082], [9.477, 3.199, 19.509], [0.143, 5.548, 17.506], [1.936, 2.532, 18.417], [7.207, 2.033, 18.12]]}, "run_times": ["melt and quench of 2 cells with the learned potential PET-MAD, 64 runs (174 atoms): 2,265 to 5,448 s each on 4 vCPUs (AMD EPYC, Intel Xeon).", "r²SCAN relaxation, 127 runs (174 atoms): 117 to 1,138 s each on 16 vCPUs (AMD EPYC, Intel Xeon).", "HSE06 single point, 4 runs (174 atoms): 547 to 857 s each on 16 vCPUs (AMD EPYC)."]}